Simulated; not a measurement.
{"formula": "Ca5AuSn4", "space_group": "P4/mmm", "property": "electric field gradients and quadrupole couplings", "method": {"name": "r²SCAN", "program": "dft", "known_error": "These runs use's own PAW data, which differ from the ground state's."}, "notes": ["The gradients are for atoms at rest. Vzz is the tensor's principal value of largest size. A coupling is the size of eQVzz/h, for the isotope's tabulated quadrupole moment Q (Stone, IAEA, INDC(NDS)-0833, 2021). A site's number counts its element's sites in the structure's order.", "Spin–orbit coupling is left out, which can move the gradients at and beside Au and Sn. In our tests it moved some heavy elements' by next to nothing, and Bi's in Bi₂Se₃ by over half."], "structure": {"cell": {"a": 3.535, "c": 21.571}, "sites": [["Ca", "1a", 0, 0, 0], ["Ca", "2g", 0, 0, 0.2087], ["Ca", "2g", 0, 0, 0.4144], ["Au", "1d", 0.5, 0.5, 0.5], ["Sn", "2h", 0.5, 0.5, 0.1044], ["Sn", "2h", 0.5, 0.5, 0.3127]], "relaxed_in": "r²SCAN", "starting_structure": "a calculated one from the Alexandria database"}, "values": {"sites": {"Ca1": {"Vzz_1e21_V_per_m2": -0.94, "asymmetry": 0.0, "isotope": "43Ca", "quadrupole_coupling_size_MHz": 0.926, "highest_NQR_line_MHz": 0.198}, "Ca2": {"Vzz_1e21_V_per_m2": -0.99, "asymmetry": 0.0, "isotope": "43Ca", "quadrupole_coupling_size_MHz": 0.975, "highest_NQR_line_MHz": 0.209}, "Ca3": {"Vzz_1e21_V_per_m2": -0.7, "asymmetry": 0.0, "isotope": "43Ca", "quadrupole_coupling_size_MHz": 0.69, "highest_NQR_line_MHz": 0.148}, "Au": {"Vzz_1e21_V_per_m2": 14.2, "asymmetry": 0.0, "Vzz_axis": "along c", "isotope": "197Au", "quadrupole_coupling_size_MHz": 188, "highest_NQR_line_MHz": 93.9}, "Sn1": {"Vzz_1e21_V_per_m2": -24.7, "asymmetry": 0.0}, "Sn2": {"Vzz_1e21_V_per_m2": -24.1, "asymmetry": 0.0}}}, "ground_state": {"method": "r²SCAN", "program": "dft", "energy_above_hull_meV_per_atom": 54, "magnetic_order": "none"}, "notes_on_the_results": {"notes": ["By Löwdin's projections in the DFT code, Au's d orbitals hold 9.70 electrons, and dxy + dx²−y² − (dxz + dyz)/2 − dz² is −0.01, with z along the axis of Vzz. These counts move charge from anions to cations, so they compare only between sites with like neighbours, and to about 0.03 electron. A positive imbalance makes Vzz more positive, but uneven p orbitals, which aren't counted, often outweigh it.", "The gradient at Au is less sure than the known error says. Those of linear gold(I) were 11 to 38% too small, and those of square-planar gold(III) up to 1.9 mm/s off, most of all where the measured one is near zero.", "At Ca1, Ca2, Ca3, Sn1 and Sn2, a coarser mesh of k-points may change the gradient by up to a quarter, or by 0.04 × 10²¹ V/m² where it is small."]}, "run_times": {"this_property": ["r²SCAN single point with electric field gradients (10 atoms, 1,734 k-points): 98 s on 4 vCPUs (Intel Xeon).", "r²SCAN single point with electric field gradients on a coarser k-mesh as a check (10 atoms, 676 k-points): 71 s on 4 vCPUs (Intel Xeon).", "r²SCAN single point (10 atoms, 392 k-points): 35 s on 4 vCPUs (AMD EPYC).", "Together these used 14 vCPU-minutes."]}}